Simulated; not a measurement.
{"material": "amorphous Si₀.₉Ti₀.₁O₁.₇₁N₀.₁₉ on 4H-SiC", "family": "amorphous insulators on GaN and silicon carbide", "design": {"channel": "4H-SiC", "host": "Si", "guest": "Ti", "share": 0.1, "nitrogen": 0.1}, "what": "one periodic stack of amorphous Si₀.₉Ti₀.₁O₁.₇₁N₀.₁₉ and 4H-SiC(0001), with two interfaces", "formula": "Ti4C120H24N8O76Si154", "method": "Quenched from the melt with the learned potential PET-MAD, and partly relaxed in r²SCAN with the channel's inner planes held. The barriers use this stack's line-up, HSE06 edges for the channel, and dielectric-dependent PBE0 edges for the vibrating glass. The channel is two mirrored halves, whose backs are capped with hydrogen and face each other across a gap.", "check_against_measurements": {"summary": "Barriers for holes were compared with 18 photoemission values from three groups, mostly of simple oxides on GaN. A change of insulator within one group's values was 0.63 eV off, against 1.03 eV for predicting no change, but among the metal oxides alone it was hardly better than predicting no change. Barriers for electrons failed the same check (1.6 eV off, no better than no change), and oxynitrides, the interface's own dipole and the other properties are unchecked.", "properties": {"barrier for holes": {"bar": "missed, with an error in a change of 0.63 eV, where 0.5 was allowed and predicting no change gives 1.03", "least_change_taken_as_resolved": "0.65 eV"}}, "failed": {"barrier for electrons": "an error in a change of 1.63 eV, against a bar of 0.50 and 1.60 for predicting no change"}}, "caveats": ["The hybrid's gaps of these glasses can miss those of real films by about 2 eV either way. Silica's is 9.9 eV against a measured 8.9 (Afanas'ev and Stesmans, 2000), and MgO's barriers on GaN are 2.3 eV for holes and 0.1 for electrons, against a measured 1.2 and 2.8 (Supardan and colleagues, 2019)."], "caution": "Some of these results are doubtful; see the notes after them.", "against_photoemission": "This very pair wasn't compared. In the check's SiO₂ on 4H-SiC, the insulator's conduction edge over the channel's valence edge is 0.13 eV above one group's measured value, and the barrier for holes is 0.88 eV above one group's measured value. Nitrogen moves the valence edge, and this design may miss by another amount.", "quench_ps": 13.8, "barriers_ev": {"electrons": 1.401, "holes": 2.857}, "r2scan_gap_at_one_k_point_ev": 0.185, "largest_force_left_ev_angstrom": 0.074, "structure_from_learned_potential": {"lattice_angstrom": [[9.228, 5.328, 0.0], [-9.228, 5.328, 0.0], [0.0, 0.0, 46.587]], "sites_fractional": [["Si", 0.0008, 0.5029, 0.5892], ["Si", 0.1736, 0.8406, 0.5893], ["Si", 0.0047, 0.0043, 0.5885], ["Si", 0.1693, 0.3356, 0.5883], ["Si", 0.3425, 0.6707, 0.5902], ["Si", 0.3366, 0.171, 0.5858], ["Si", 0.5056, 0.5041, 0.5882], ["Si", 0.6725, 0.8373, 0.5869], ["Si", 0.5021, 0.0047, 0.5882], ["Si", 0.6754, 0.341, 0.5898], ["Si", 0.8371, 0.6657, 0.5891], ["Si", 0.8402, 0.1702, 0.5895], ["C", 0.1729, 0.6706, 0.5773], ["C", 0.3366, 0.0031, 0.5732], ["C", 0.1691, 0.17, 0.5739], ["C", 0.3364, 0.5023, 0.5754], ["C", 0.5036, 0.8376, 0.5749], ["C", 0.5064, 0.3381, 0.5753], ["C", 0.672, 0.6694, 0.5744], ["C", 0.838, 0.0038, 0.5747], ["C", 0.6723, 0.1706, 0.5765], ["C", 0.8374, 0.5029, 0.5737], ["C", 0.0037, 0.836, 0.5763], ["C", 0.0033, 0.3372, 0.5751], ["Si", 0.168, 0.6674, 0.5352], ["Si", 0.3335, 0.9999, 0.5337], ["Si", 0.1666, 0.1671, 0.5338], ["Si", 0.3335, 0.5004, 0.5346], ["Si", 0.5, 0.8339, 0.5344], ["Si", 0.5018, 0.3347, 0.5344], ["Si", 0.6678, 0.6668, 0.5342], ["Si", 0.8341, 0.0008, 0.5342], ["Si", 0.668, 0.1676, 0.5349], ["Si", 0.8337, 0.5003, 0.5341], ["Si", 0.0005, 0.8337, 0.5349], ["Si", 0.0001, 0.334, 0.5345], ["C", 0.1667, 0.5, 0.5208], ["C", 0.3333, 0.8333, 0.5208], ["C", 0.1667, 1.0, 0.5208], ["C", 0.3333, 0.3333, 0.5208], ["C", 0.5, 0.6667, 0.5208], ["C", 0.5, 0.1667, 0.5208], ["C", 0.6667, 0.5, 0.5208], ["C", 0.8333, 0.8333, 0.5208], ["C", 0.6667, 1.0, 0.5208], ["C", 0.8333, 0.3333, 0.5208], ["C", 0.0, 0.6667, 0.5208], ["C", 0.0, 0.1667, 0.5208], ["Si", 0.1667, 0.5, 0.4801], ["Si", 0.3333, 0.8333, 0.4801], ["Si", 0.1667, 1.0, 0.4801], ["Si", 0.3333, 0.3333, 0.4801], ["Si", 0.5, 0.6667, 0.4801], ["Si", 0.5, 0.1667, 0.4801], ["Si", 0.6667, 0.5, 0.4801], ["Si", 0.8333, 0.8333, 0.4801], ["Si", 0.6667, 1.0, 0.4801], ["Si", 0.8333, 0.3333, 0.4801], ["Si", 0.0, 0.6667, 0.4801], ["Si", 0.0, 0.1667, 0.4801], ["C", 0.1667, 0.6667, 0.4666], ["C", 0.3333, 0.0, 0.4666], ["C", 0.1667, 0.1667, 0.4666], ["C", 0.3333, 0.5, 0.4666], ["C", 0.5, 0.8333, 0.4666], ["C", 0.5, 0.3333, 0.4666], ["C", 0.6667, 0.6667, 0.4666], ["C", 0.8333, 0.0, 0.4666], ["C", 0.6667, 0.1667, 0.4666], ["C", 0.8333, 0.5, 0.4666], ["C", 0.0, 0.8333, 0.4666], ["C", 0.0, 0.3333, 0.4666], ["Si", 0.1667, 0.6667, 0.4261], ["Si", 0.3333, 0.0, 0.4261], ["Si", 0.1667, 0.1667, 0.4261], ["Si", 0.3333, 0.5, 0.4261], ["Si", 0.5, 0.8333, 0.4261], ["Si", 0.5, 0.3333, 0.4261], ["Si", 0.6667, 0.6667, 0.4261], ["Si", 0.8333, 0.0, 0.4261], ["Si", 0.6667, 0.1667, 0.4261], ["Si", 0.8333, 0.5, 0.4261], ["Si", 0.0, 0.8333, 0.4261], ["Si", 0.0, 0.3333, 0.4261], ["C", 1.0, 0.5, 0.4127], ["C", 0.1667, 0.8333, 0.4127], ["C", 0.0, 0.0, 0.4127], ["C", 0.1667, 0.3333, 0.4127], ["C", 0.3333, 0.6667, 0.4127], ["C", 0.3333, 0.1667, 0.4127], ["C", 0.5, 0.5, 0.4127], ["C", 0.6667, 0.8333, 0.4127], ["C", 0.5, 1.0, 0.4127], ["C", 0.6667, 0.3333, 0.4127], ["C", 0.8333, 0.6667, 0.4127], ["C", 0.8333, 0.1667, 0.4127], ["Si", 1.0, 0.5, 0.3721], ["Si", 0.1667, 0.8333, 0.3721], ["Si", 0.0, 0.0, 0.3721], ["Si", 0.1667, 0.3333, 0.3721], ["Si", 0.3333, 0.6667, 0.3721], ["Si", 0.3333, 0.1667, 0.3721], ["Si", 0.5, 0.5, 0.3721], ["Si", 0.6667, 0.8333, 0.3721], ["Si", 0.5, 1.0, 0.3721], ["Si", 0.6667, 0.3333, 0.3721], ["Si", 0.8333, 0.6667, 0.3721], ["Si", 0.8333, 0.1667, 0.3721], ["C", 0.1667, 0.6667, 0.3585], ["C", 0.3333, 0.0, 0.3585], ["C", 0.1667, 0.1667, 0.3585], ["C", 0.3333, 0.5, 0.3585], ["C", 0.5, 0.8333, 0.3585], ["C", 0.5, 0.3333, 0.3585], ["C", 0.6667, 0.6667, 0.3585], ["C", 0.8333, 0.0, 0.3585], ["C", 0.6667, 0.1667, 0.3585], ["C", 0.8333, 0.5, 0.3585], ["C", 0.0, 0.8333, 0.3585], ["C", 0.0, 0.3333, 0.3585], ["H", 0.1667, 0.6667, 0.3355], ["H", 0.3333, 0.0, 0.3355], ["H", 0.1667, 0.1667, 0.3355], ["H", 0.3333, 0.5, 0.3355], ["H", 0.5, 0.8333, 0.3355], ["H", 0.5, 0.3333, 0.3355], ["H", 0.6667, 0.6667, 0.3355], ["H", 0.8333, 0.0, 0.3355], ["H", 0.6667, 0.1667, 0.3355], ["H", 0.8333, 0.5, 0.3355], ["H", 0.0, 0.8333, 0.3355], ["H", 0.0, 0.3333, 0.3355], ["Si", 0.9957, 0.5089, 0.9995], ["Si", 0.1625, 0.8352, 0.0026], ["Si", 0.9878, 0.0001, 0.9983], ["Si", 0.1608, 0.3333, 0.002], ["Si", 0.3254, 0.6644, 0.0005], ["Si", 0.3289, 0.1618, 0.0014], ["Si", 0.4967, 0.5004, 0.9986], ["Si", 0.6607, 0.8325, 0.0024], ["Si", 0.4904, 0.9963, 0.0004], ["Si", 0.6627, 0.3327, 0.9985], ["Si", 0.8259, 0.6679, 0.0005], ["Si", 0.8294, 0.1674, 0.0004], ["C", 0.1624, 0.6678, 0.0145], ["C", 0.3296, 0.9993, 0.016], ["C", 0.1599, 0.1631, 0.0128], ["C", 0.3312, 0.4998, 0.0133], ["C", 0.4936, 0.8319, 0.0135], ["C", 0.496, 0.3333, 0.0122], ["C", 0.66, 0.6646, 0.0145], ["C", 0.8277, 0.001, 0.0144], ["C", 0.6609, 0.1655, 0.0123], ["C", 0.8267, 0.5006, 0.013], ["C", 0.9931, 0.835, 0.0128], ["C", 0.9944, 0.3379, 0.0132], ["Si", 0.166, 0.6665, 0.0545], ["Si", 0.3331, 0.9999, 0.0552], ["Si", 0.1651, 0.1652, 0.0539], ["Si", 0.3337, 0.5002, 0.054], ["Si", 0.4987, 0.8332, 0.0542], ["Si", 0.4998, 0.3339, 0.0536], ["Si", 0.6652, 0.6656, 0.0545], ["Si", 0.8329, 0.0003, 0.0545], ["Si", 0.6656, 0.1666, 0.0537], ["Si", 0.832, 0.4999, 0.0538], ["Si", 0.9985, 0.8341, 0.0539], ["Si", 0.9988, 0.3346, 0.054], ["C", 0.1667, 0.5, 0.0674], ["C", 0.3333, 0.8333, 0.0674], ["C", 0.1667, 1.0, 0.0674], ["C", 0.3333, 0.3333, 0.0674], ["C", 0.5, 0.6667, 0.0674], ["C", 0.5, 0.1667, 0.0674], ["C", 0.6667, 0.5, 0.0674], ["C", 0.8333, 0.8333, 0.0674], ["C", 0.6667, 1.0, 0.0674], ["C", 0.8333, 0.3333, 0.0674], ["C", 0.0, 0.6667, 0.0674], ["C", 0.0, 0.1667, 0.0674], ["Si", 0.1667, 0.5, 0.1081], ["Si", 0.3333, 0.8333, 0.1081], ["Si", 0.1667, 1.0, 0.1081], ["Si", 0.3333, 0.3333, 0.1081], ["Si", 0.5, 0.6667, 0.1081], ["Si", 0.5, 0.1667, 0.1081], ["Si", 0.6667, 0.5, 0.1081], ["Si", 0.8333, 0.8333, 0.1081], ["Si", 0.6667, 1.0, 0.1081], ["Si", 0.8333, 0.3333, 0.1081], ["Si", 0.0, 0.6667, 0.1081], ["Si", 0.0, 0.1667, 0.1081], ["C", 0.1667, 0.6667, 0.1216], ["C", 0.3333, 0.0, 0.1216], ["C", 0.1667, 0.1667, 0.1216], ["C", 0.3333, 0.5, 0.1216], ["C", 0.5, 0.8333, 0.1216], ["C", 0.5, 0.3333, 0.1216], ["C", 0.6667, 0.6667, 0.1216], ["C", 0.8333, 0.0, 0.1216], ["C", 0.6667, 0.1667, 0.1216], ["C", 0.8333, 0.5, 0.1216], ["C", 0.0, 0.8333, 0.1216], ["C", 0.0, 0.3333, 0.1216], ["Si", 0.1667, 0.6667, 0.1622], ["Si", 0.3333, 0.0, 0.1622], ["Si", 0.1667, 0.1667, 0.1622], ["Si", 0.3333, 0.5, 0.1622], ["Si", 0.5, 0.8333, 0.1622], ["Si", 0.5, 0.3333, 0.1622], ["Si", 0.6667, 0.6667, 0.1622], ["Si", 0.8333, 0.0, 0.1622], ["Si", 0.6667, 0.1667, 0.1622], ["Si", 0.8333, 0.5, 0.1622], ["Si", 0.0, 0.8333, 0.1622], ["Si", 0.0, 0.3333, 0.1622], ["C", 1.0, 0.5, 0.1755], ["C", 0.1667, 0.8333, 0.1755], ["C", 0.0, 0.0, 0.1755], ["C", 0.1667, 0.3333, 0.1755], ["C", 0.3333, 0.6667, 0.1755], ["C", 0.3333, 0.1667, 0.1755], ["C", 0.5, 0.5, 0.1755], ["C", 0.6667, 0.8333, 0.1755], ["C", 0.5, 1.0, 0.1755], ["C", 0.6667, 0.3333, 0.1755], ["C", 0.8333, 0.6667, 0.1755], ["C", 0.8333, 0.1667, 0.1755], ["Si", 1.0, 0.5, 0.2162], ["Si", 0.1667, 0.8333, 0.2162], ["Si", 0.0, 0.0, 0.2162], ["Si", 0.1667, 0.3333, 0.2162], ["Si", 0.3333, 0.6667, 0.2162], ["Si", 0.3333, 0.1667, 0.2162], ["Si", 0.5, 0.5, 0.2162], ["Si", 0.6667, 0.8333, 0.2162], ["Si", 0.5, 1.0, 0.2162], ["Si", 0.6667, 0.3333, 0.2162], ["Si", 0.8333, 0.6667, 0.2162], ["Si", 0.8333, 0.1667, 0.2162], ["C", 0.1667, 0.6667, 0.2297], ["C", 0.3333, 0.0, 0.2297], ["C", 0.1667, 0.1667, 0.2297], ["C", 0.3333, 0.5, 0.2297], ["C", 0.5, 0.8333, 0.2297], ["C", 0.5, 0.3333, 0.2297], ["C", 0.6667, 0.6667, 0.2297], ["C", 0.8333, 0.0, 0.2297], ["C", 0.6667, 0.1667, 0.2297], ["C", 0.8333, 0.5, 0.2297], ["C", 0.0, 0.8333, 0.2297], ["C", 0.0, 0.3333, 0.2297], ["H", 0.1667, 0.6667, 0.2527], ["H", 0.3333, 0.0, 0.2527], ["H", 0.1667, 0.1667, 0.2527], ["H", 0.3333, 0.5, 0.2527], ["H", 0.5, 0.8333, 0.2527], ["H", 0.5, 0.3333, 0.2527], ["H", 0.6667, 0.6667, 0.2527], ["H", 0.8333, 0.0, 0.2527], ["H", 0.6667, 0.1667, 0.2527], ["H", 0.8333, 0.5, 0.2527], ["H", 0.0, 0.8333, 0.2527], ["H", 0.0, 0.3333, 0.2527], ["Si", 0.1497, 0.8129, 0.905], ["N", 0.8532, 0.5106, 0.6747], ["O", 0.8305, 0.6349, 0.7259], ["Si", 0.1797, 0.912, 0.7815], ["Si", 0.2446, 0.5398, 0.7967], ["Si", 0.0313, 0.2077, 0.8164], ["O", 0.6624, 0.8202, 0.9674], ["O", 0.7311, 0.3593, 0.7247], ["O", 0.7799, 0.3647, 0.8299], ["O", 0.5598, 0.4875, 0.7567], ["Ti", 0.4135, 0.7977, 0.7766], ["N", 0.3517, 0.9301, 0.7828], ["O", 0.2771, 0.9649, 0.9193], ["O", 0.5729, 0.2372, 0.7713], ["O", 0.7618, 0.0122, 0.9177], ["O", 0.1745, 0.8531, 0.9679], ["O", 0.3873, 0.359, 0.8012], ["Ti", 0.5067, 0.105, 0.7993], ["O", 0.0046, 0.5424, 0.7281], ["N", 0.1603, 0.6695, 0.9182], ["Si", 0.7646, 0.909, 0.7962], ["Si", 0.5372, 0.4301, 0.8788], ["O", 0.009, 0.027, 0.6236], ["Si", 0.7771, 0.2224, 0.8428], ["O", 0.6247, 0.1526, 0.9217], ["O", 0.3561, 0.0663, 0.6673], ["Si", 0.4642, 0.4113, 0.9309], ["Si", 0.6755, 0.6908, 0.9514], ["O", 0.903, 0.5061, 0.7818], ["N", 0.1594, 0.0565, 0.7077], ["Si", 0.8427, 0.506, 0.6402], ["O", 0.5802, 0.9114, 0.692], ["O", 0.7655, 0.5984, 0.8154], ["Si", 0.3335, 0.2507, 0.8288], ["O", 0.1987, 0.8727, 0.6244], ["Si", 0.3425, 0.0245, 0.6344], ["O", 0.6336, 0.0876, 0.8275], ["O", 0.4433, 0.737, 0.9191], ["O", 0.5936, 0.0749, 0.7337], ["O", 0.2177, 0.4695, 0.9214], ["O", 0.0093, 0.6227, 0.8337], ["Ti", 0.5458, 0.8385, 0.8415], ["Si", 0.1706, 0.3146, 0.9343], ["O", 0.7898, 0.8087, 0.7744], ["O", 0.958, 0.0044, 0.9631], ["O", 0.5742, 0.946, 0.8763], ["O", 0.997, 0.1155, 0.7307], ["Si", 0.0618, 0.7902, 0.8429], ["O", 0.2705, 0.3004, 0.7483], ["N", 0.4081, 0.3161, 0.8596], ["O", 0.6829, 0.7281, 0.9175], ["O", 0.4574, 0.9803, 0.9655], ["O", 0.6666, 0.3333, 0.9635], ["Si", 0.317, 0.9881, 0.9529], ["Si", 0.864, 0.5211, 0.8144], ["O", 0.3328, 0.9211, 0.7108], ["Si", 0.0122, 0.1714, 0.6369], ["O", 0.4997, 0.6921, 0.8662], ["O", 0.4577, 0.5072, 0.9023], ["O", 0.91, 0.0716, 0.7969], ["Si", 0.7596, 0.6984, 0.8414], ["Si", 0.6782, 0.076, 0.898], ["O", 0.1521, 0.3154, 0.6235], ["O", 0.6977, 0.3637, 0.6245], ["O", 0.1223, 0.3769, 0.8039], ["Si", 0.0348, 0.6065, 0.7597], ["O", 0.8405, 0.9168, 0.6897], ["Si", 0.9867, 0.5911, 0.9319], ["O", 0.4821, 0.0127, 0.6232], ["Si", 0.5277, 0.6765, 0.6358], ["Si", 0.5332, 0.6856, 0.8996], ["O", 0.3359, 0.1373, 0.9668], ["Si", 0.8551, 0.5092, 0.7089], ["Si", 0.4842, 0.925, 0.7172], ["O", 0.9817, 0.7358, 0.9187], ["O", 0.997, 0.5454, 0.9654], ["O", 0.671, 0.583, 0.8669], ["O", 0.6626, 0.8233, 0.6219], ["O", 0.3683, 0.552, 0.7744], ["O", 0.1678, 0.8386, 0.8706], ["O", 0.8342, 0.1615, 0.9653], ["N", 0.7095, 0.8228, 0.8301], ["O", 0.1499, 0.3296, 0.9679], ["O", 0.1534, 0.1756, 0.8288], ["Si", 0.3985, 0.4163, 0.7689], ["O", 0.84, 0.6468, 0.6239], ["O", 0.3361, 0.1612, 0.6206], ["Si", 0.6862, 0.323, 0.9286], ["O", 0.854, 0.4385, 0.9203], ["O", 0.9821, 0.503, 0.6238], ["O", 0.1797, 0.6187, 0.776], ["O", 0.5126, 0.5266, 0.6232], ["O", 0.764, 0.216, 0.8771], ["O", 0.1259, 0.889, 0.8148], ["Ti", 0.7097, 0.6648, 0.7461], ["Si", 0.1546, 0.1328, 0.7403], ["N", 0.5812, 0.3798, 0.9122], ["O", 0.5735, 0.6901, 0.6689], ["O", 0.866, 0.1685, 0.6247], ["O", 0.8099, 0.6779, 0.9653], ["O", 0.027, 0.1704, 0.6715], ["O", 0.3001, 0.2808, 0.9306], ["O", 0.4313, 0.7893, 0.7392], ["O", 0.0713, 0.7725, 0.7628], ["O", 0.3851, 0.1326, 0.82], ["O", 0.6054, 0.9019, 0.7904], ["Si", 0.2827, 0.6343, 0.9317], ["O", 0.4411, 0.1957, 0.7193], ["Si", 0.8872, 0.0818, 0.9422], ["Si", 0.5883, 0.2248, 0.7361], ["Si", 0.6639, 0.8184, 0.6917], ["O", 0.928, 0.2232, 0.8396], ["O", 0.0214, 0.1902, 0.9219], ["O", 0.6341, 0.7375, 0.7223], ["O", 0.3781, 0.6742, 0.6252], ["Si", 0.3173, 0.0593, 0.7003], ["O", 0.1686, 0.0463, 0.7681], ["Si", 0.998, 0.0564, 0.6973], ["N", 0.5212, 0.5226, 0.9605], ["O", 0.3082, 0.6533, 0.9661], ["O", 0.9223, 0.7993, 0.8537], ["O", 0.3533, 0.6842, 0.8168]]}, "structure_after_r2scan": {"lattice_angstrom": [[9.228, 5.328, 0.0], [-9.228, 5.328, 0.0], [0.0, 0.0, 46.587]], "sites_fractional": [["Si", 0.0018, 0.5012, 0.5886], ["Si", 0.174, 0.8388, 0.5889], ["Si", 0.0049, 0.002, 0.588], ["Si", 0.1693, 0.3331, 0.5881], ["Si", 0.3431, 0.6686, 0.5899], ["Si", 0.3373, 0.1692, 0.5858], ["Si", 0.5055, 0.5017, 0.5875], ["Si", 0.6725, 0.835, 0.5867], ["Si", 0.5031, 0.0027, 0.5876], ["Si", 0.6758, 0.339, 0.5893], ["Si", 0.8375, 0.6638, 0.5889], ["Si", 0.8409, 0.1682, 0.5893], ["C", 0.1737, 0.6692, 0.5771], ["C", 0.3372, 0.0017, 0.573], ["C", 0.17, 0.1683, 0.5738], ["C", 0.336, 0.5, 0.5752], ["C", 0.5043, 0.836, 0.5748], ["C", 0.5066, 0.3361, 0.5751], ["C", 0.6727, 0.6678, 0.5742], ["C", 0.8378, 0.0016, 0.5746], ["C", 0.6731, 0.1691, 0.5764], ["C", 0.838, 0.5015, 0.5735], ["C", 0.004, 0.8341, 0.5762], ["C", 0.0039, 0.3356, 0.575], ["Si", 0.1683, 0.6672, 0.5352], ["Si", 0.3336, 0.9997, 0.5336], ["Si", 0.1669, 0.1668, 0.5339], ["Si", 0.3331, 0.4998, 0.5345], ["Si", 0.5001, 0.8336, 0.5343], ["Si", 0.5018, 0.3343, 0.5343], ["Si", 0.6681, 0.6665, 0.5341], ["Si", 0.8339, 0.0003, 0.5342], ["Si", 0.6683, 0.1674, 0.5349], ["Si", 0.8337, 0.5, 0.534], ["Si", 0.0005, 0.8333, 0.5348], ["Si", 0.0002, 0.3337, 0.5345], ["C", 0.1667, 0.5, 0.5208], ["C", 0.3333, 0.8333, 0.5208], ["C", 0.1667, 1.0, 0.5208], ["C", 0.3333, 0.3333, 0.5208], ["C", 0.5, 0.6667, 0.5208], ["C", 0.5, 0.1667, 0.5208], ["C", 0.6667, 0.5, 0.5208], ["C", 0.8333, 0.8333, 0.5208], ["C", 0.6667, 1.0, 0.5208], ["C", 0.8333, 0.3333, 0.5208], ["C", 0.0, 0.6667, 0.5208], ["C", 0.0, 0.1667, 0.5208], ["Si", 0.1667, 0.5, 0.4801], ["Si", 0.3333, 0.8333, 0.4801], ["Si", 0.1667, 1.0, 0.4801], ["Si", 0.3333, 0.3333, 0.4801], ["Si", 0.5, 0.6667, 0.4801], ["Si", 0.5, 0.1667, 0.4801], ["Si", 0.6667, 0.5, 0.4801], ["Si", 0.8333, 0.8333, 0.4801], ["Si", 0.6667, 1.0, 0.4801], ["Si", 0.8333, 0.3333, 0.4801], ["Si", 0.0, 0.6667, 0.4801], ["Si", 0.0, 0.1667, 0.4801], ["C", 0.1667, 0.6667, 0.4666], ["C", 0.3333, 0.0, 0.4666], ["C", 0.1667, 0.1667, 0.4666], ["C", 0.3333, 0.5, 0.4666], ["C", 0.5, 0.8333, 0.4666], ["C", 0.5, 0.3333, 0.4666], ["C", 0.6667, 0.6667, 0.4666], ["C", 0.8333, 0.0, 0.4666], ["C", 0.6667, 0.1667, 0.4666], ["C", 0.8333, 0.5, 0.4666], ["C", 0.0, 0.8333, 0.4666], ["C", 0.0, 0.3333, 0.4666], ["Si", 0.1667, 0.6667, 0.4261], ["Si", 0.3333, 0.0, 0.4261], ["Si", 0.1667, 0.1667, 0.4261], ["Si", 0.3333, 0.5, 0.4261], ["Si", 0.5, 0.8333, 0.4261], ["Si", 0.5, 0.3333, 0.4261], ["Si", 0.6667, 0.6667, 0.4261], ["Si", 0.8333, 0.0, 0.4261], ["Si", 0.6667, 0.1667, 0.4261], ["Si", 0.8333, 0.5, 0.4261], ["Si", 0.0, 0.8333, 0.4261], ["Si", 0.0, 0.3333, 0.4261], ["C", 1.0, 0.5, 0.4127], ["C", 0.1667, 0.8333, 0.4127], ["C", 0.0, 0.0, 0.4127], ["C", 0.1667, 0.3333, 0.4127], ["C", 0.3333, 0.6667, 0.4127], ["C", 0.3333, 0.1667, 0.4127], ["C", 0.5, 0.5, 0.4127], ["C", 0.6667, 0.8333, 0.4127], ["C", 0.5, 1.0, 0.4127], ["C", 0.6667, 0.3333, 0.4127], ["C", 0.8333, 0.6667, 0.4127], ["C", 0.8333, 0.1667, 0.4127], ["Si", 1.0, 0.5, 0.3721], ["Si", 0.1667, 0.8333, 0.3721], ["Si", 0.0, 0.0, 0.3721], ["Si", 0.1667, 0.3333, 0.3721], ["Si", 0.3333, 0.6667, 0.3721], ["Si", 0.3333, 0.1667, 0.3721], ["Si", 0.5, 0.5, 0.3721], ["Si", 0.6667, 0.8333, 0.3721], ["Si", 0.5, 1.0, 0.3721], ["Si", 0.6667, 0.3333, 0.3721], ["Si", 0.8333, 0.6667, 0.3721], ["Si", 0.8333, 0.1667, 0.3721], ["C", 0.1667, 0.6667, 0.3585], ["C", 0.3333, 0.0, 0.3585], ["C", 0.1667, 0.1667, 0.3585], ["C", 0.3333, 0.5, 0.3585], ["C", 0.5, 0.8333, 0.3585], ["C", 0.5, 0.3333, 0.3585], ["C", 0.6667, 0.6667, 0.3585], ["C", 0.8333, 0.0, 0.3585], ["C", 0.6667, 0.1667, 0.3585], ["C", 0.8333, 0.5, 0.3585], ["C", 0.0, 0.8333, 0.3585], ["C", 0.0, 0.3333, 0.3585], ["H", 0.1667, 0.6667, 0.3355], ["H", 0.3333, 0.0, 0.3355], ["H", 0.1667, 0.1667, 0.3355], ["H", 0.3333, 0.5, 0.3355], ["H", 0.5, 0.8333, 0.3355], ["H", 0.5, 0.3333, 0.3355], ["H", 0.6667, 0.6667, 0.3355], ["H", 0.8333, 0.0, 0.3355], ["H", 0.6667, 0.1667, 0.3355], ["H", 0.8333, 0.5, 0.3355], ["H", 0.0, 0.8333, 0.3355], ["H", 0.0, 0.3333, 0.3355], ["Si", 0.996, 0.5063, 0.9993], ["Si", 0.1624, 0.833, 0.0023], ["Si", 0.9889, 0.9982, 0.9985], ["Si", 0.1618, 0.3314, 0.0017], ["Si", 0.3257, 0.6622, 0.0002], ["Si", 0.3287, 0.1599, 0.0011], ["Si", 0.4964, 0.4976, 0.9985], ["Si", 0.661, 0.8303, 0.0019], ["Si", 0.491, 0.9948, 0.0001], ["Si", 0.6635, 0.3303, 0.9983], ["Si", 0.8267, 0.6656, 0.0004], ["Si", 0.8297, 0.165, 0.0001], ["C", 0.1627, 0.666, 0.0141], ["C", 0.3296, 0.9976, 0.0157], ["C", 0.1607, 0.162, 0.0128], ["C", 0.331, 0.498, 0.0132], ["C", 0.494, 0.8302, 0.0131], ["C", 0.4965, 0.331, 0.0119], ["C", 0.6604, 0.6628, 0.0142], ["C", 0.8276, 0.9987, 0.0142], ["C", 0.6616, 0.1636, 0.0122], ["C", 0.8272, 0.4985, 0.0128], ["C", 0.9936, 0.833, 0.0127], ["C", 0.9953, 0.3358, 0.0128], ["Si", 0.166, 0.6662, 0.0543], ["Si", 0.3331, 0.9996, 0.055], ["Si", 0.1652, 0.1649, 0.0539], ["Si", 0.3338, 0.4999, 0.0539], ["Si", 0.4987, 0.8329, 0.054], ["Si", 0.4997, 0.3334, 0.0535], ["Si", 0.6652, 0.6652, 0.0543], ["Si", 0.8327, 0.9999, 0.0543], ["Si", 0.6656, 0.166, 0.0535], ["Si", 0.832, 0.4995, 0.0537], ["Si", 0.9986, 0.8337, 0.0539], ["Si", 0.9989, 0.3343, 0.0538], ["C", 0.1667, 0.5, 0.0674], ["C", 0.3333, 0.8333, 0.0674], ["C", 0.1667, 1.0, 0.0674], ["C", 0.3333, 0.3333, 0.0674], ["C", 0.5, 0.6667, 0.0674], ["C", 0.5, 0.1667, 0.0674], ["C", 0.6667, 0.5, 0.0674], ["C", 0.8333, 0.8333, 0.0674], ["C", 0.6667, 1.0, 0.0674], ["C", 0.8333, 0.3333, 0.0674], ["C", 0.0, 0.6667, 0.0674], ["C", 0.0, 0.1667, 0.0674], ["Si", 0.1667, 0.5, 0.1081], ["Si", 0.3333, 0.8333, 0.1081], ["Si", 0.1667, 1.0, 0.1081], ["Si", 0.3333, 0.3333, 0.1081], ["Si", 0.5, 0.6667, 0.1081], ["Si", 0.5, 0.1667, 0.1081], ["Si", 0.6667, 0.5, 0.1081], ["Si", 0.8333, 0.8333, 0.1081], ["Si", 0.6667, 1.0, 0.1081], ["Si", 0.8333, 0.3333, 0.1081], ["Si", 0.0, 0.6667, 0.1081], ["Si", 0.0, 0.1667, 0.1081], ["C", 0.1667, 0.6667, 0.1216], ["C", 0.3333, 0.0, 0.1216], ["C", 0.1667, 0.1667, 0.1216], ["C", 0.3333, 0.5, 0.1216], ["C", 0.5, 0.8333, 0.1216], ["C", 0.5, 0.3333, 0.1216], ["C", 0.6667, 0.6667, 0.1216], ["C", 0.8333, 0.0, 0.1216], ["C", 0.6667, 0.1667, 0.1216], ["C", 0.8333, 0.5, 0.1216], ["C", 0.0, 0.8333, 0.1216], ["C", 0.0, 0.3333, 0.1216], ["Si", 0.1667, 0.6667, 0.1622], ["Si", 0.3333, 0.0, 0.1622], ["Si", 0.1667, 0.1667, 0.1622], ["Si", 0.3333, 0.5, 0.1622], ["Si", 0.5, 0.8333, 0.1622], ["Si", 0.5, 0.3333, 0.1622], ["Si", 0.6667, 0.6667, 0.1622], ["Si", 0.8333, 0.0, 0.1622], ["Si", 0.6667, 0.1667, 0.1622], ["Si", 0.8333, 0.5, 0.1622], ["Si", 0.0, 0.8333, 0.1622], ["Si", 0.0, 0.3333, 0.1622], ["C", 1.0, 0.5, 0.1755], ["C", 0.1667, 0.8333, 0.1755], ["C", 0.0, 0.0, 0.1755], ["C", 0.1667, 0.3333, 0.1755], ["C", 0.3333, 0.6667, 0.1755], ["C", 0.3333, 0.1667, 0.1755], ["C", 0.5, 0.5, 0.1755], ["C", 0.6667, 0.8333, 0.1755], ["C", 0.5, 1.0, 0.1755], ["C", 0.6667, 0.3333, 0.1755], ["C", 0.8333, 0.6667, 0.1755], ["C", 0.8333, 0.1667, 0.1755], ["Si", 1.0, 0.5, 0.2162], ["Si", 0.1667, 0.8333, 0.2162], ["Si", 0.0, 0.0, 0.2162], ["Si", 0.1667, 0.3333, 0.2162], ["Si", 0.3333, 0.6667, 0.2162], ["Si", 0.3333, 0.1667, 0.2162], ["Si", 0.5, 0.5, 0.2162], ["Si", 0.6667, 0.8333, 0.2162], ["Si", 0.5, 1.0, 0.2162], ["Si", 0.6667, 0.3333, 0.2162], ["Si", 0.8333, 0.6667, 0.2162], ["Si", 0.8333, 0.1667, 0.2162], ["C", 0.1667, 0.6667, 0.2297], ["C", 0.3333, 0.0, 0.2297], ["C", 0.1667, 0.1667, 0.2297], ["C", 0.3333, 0.5, 0.2297], ["C", 0.5, 0.8333, 0.2297], ["C", 0.5, 0.3333, 0.2297], ["C", 0.6667, 0.6667, 0.2297], ["C", 0.8333, 0.0, 0.2297], ["C", 0.6667, 0.1667, 0.2297], ["C", 0.8333, 0.5, 0.2297], ["C", 0.0, 0.8333, 0.2297], ["C", 0.0, 0.3333, 0.2297], ["H", 0.1667, 0.6667, 0.2527], ["H", 0.3333, 0.0, 0.2527], ["H", 0.1667, 0.1667, 0.2527], ["H", 0.3333, 0.5, 0.2527], ["H", 0.5, 0.8333, 0.2527], ["H", 0.5, 0.3333, 0.2527], ["H", 0.6667, 0.6667, 0.2527], ["H", 0.8333, 0.0, 0.2527], ["H", 0.6667, 0.1667, 0.2527], ["H", 0.8333, 0.5, 0.2527], ["H", 0.0, 0.8333, 0.2527], ["H", 0.0, 0.3333, 0.2527], ["Si", 0.1525, 0.8073, 0.9049], ["N", 0.8612, 0.5061, 0.6742], ["O", 0.8388, 0.6212, 0.7259], ["Si", 0.1955, 0.8987, 0.7806], ["Si", 0.2572, 0.5265, 0.7965], ["Si", 0.0456, 0.1924, 0.8161], ["O", 0.6628, 0.8153, 0.9669], ["O", 0.736, 0.343, 0.7229], ["O", 0.7927, 0.3439, 0.8282], ["O", 0.5639, 0.468, 0.7536], ["Ti", 0.4278, 0.7836, 0.775], ["N", 0.3698, 0.9211, 0.7813], ["O", 0.2786, 0.9605, 0.919], ["O", 0.5889, 0.2228, 0.7711], ["O", 0.7642, 0.0026, 0.9182], ["O", 0.1742, 0.8501, 0.9675], ["O", 0.3998, 0.3358, 0.7987], ["Ti", 0.5225, 0.0909, 0.7992], ["O", 0.01, 0.5253, 0.7278], ["N", 0.1614, 0.6634, 0.9181], ["Si", 0.7761, 0.8961, 0.7953], ["Si", 0.5454, 0.426, 0.8787], ["O", 0.0087, 0.0227, 0.6231], ["Si", 0.7923, 0.2054, 0.8427], ["O", 0.6306, 0.1487, 0.9206], ["O", 0.3642, 0.0616, 0.6672], ["Si", 0.4648, 0.4039, 0.9306], ["Si", 0.6755, 0.6849, 0.9514], ["O", 0.9144, 0.497, 0.7818], ["N", 0.1649, 0.0424, 0.707], ["Si", 0.8452, 0.5025, 0.6395], ["O", 0.5898, 0.8998, 0.6911], ["O", 0.7687, 0.5775, 0.8158], ["Si", 0.349, 0.2375, 0.8276], ["O", 0.2004, 0.871, 0.624], ["Si", 0.3453, 0.0209, 0.6341], ["O", 0.6524, 0.0664, 0.827], ["O", 0.4427, 0.7292, 0.9178], ["O", 0.6014, 0.0604, 0.7324], ["O", 0.2203, 0.4643, 0.9206], ["O", 0.0158, 0.6084, 0.834], ["Ti", 0.5578, 0.8311, 0.8411], ["Si", 0.1723, 0.3098, 0.9338], ["O", 0.8023, 0.7936, 0.7742], ["O", 0.9607, 0.0008, 0.9631], ["O", 0.5798, 0.9375, 0.8764], ["O", 0.0006, 0.0974, 0.7305], ["Si", 0.0713, 0.778, 0.8422], ["O", 0.2721, 0.2852, 0.7474], ["N", 0.4244, 0.3176, 0.8573], ["O", 0.6845, 0.7202, 0.9174], ["O", 0.4581, 0.98, 0.9651], ["O", 0.6678, 0.3278, 0.9632], ["Si", 0.3165, 0.9854, 0.9528], ["Si", 0.872, 0.5053, 0.8146], ["O", 0.3406, 0.9069, 0.7091], ["Si", 0.0128, 0.1661, 0.6369], ["O", 0.513, 0.6861, 0.8657], ["O", 0.4614, 0.5001, 0.9013], ["O", 0.9226, 0.0584, 0.7964], ["Si", 0.767, 0.6857, 0.8407], ["Si", 0.6834, 0.0672, 0.898], ["O", 0.1515, 0.3105, 0.6233], ["O", 0.6999, 0.3613, 0.6241], ["O", 0.1365, 0.3625, 0.8037], ["Si", 0.0456, 0.5922, 0.7594], ["O", 0.8483, 0.9021, 0.6882], ["Si", 0.9878, 0.5861, 0.9316], ["O", 0.4836, 0.009, 0.6226], ["Si", 0.5279, 0.6706, 0.6355], ["Si", 0.5365, 0.6789, 0.8996], ["O", 0.3335, 0.1347, 0.9663], ["Si", 0.8623, 0.4957, 0.7084], ["Si", 0.4914, 0.9113, 0.7159], ["O", 0.9832, 0.7299, 0.9177], ["O", 0.9964, 0.5396, 0.9649], ["O", 0.6842, 0.5772, 0.8675], ["O", 0.6621, 0.818, 0.6218], ["O", 0.3808, 0.5367, 0.7742], ["O", 0.1735, 0.829, 0.8704], ["O", 0.8359, 0.1587, 0.965], ["N", 0.7156, 0.8082, 0.8287], ["O", 0.157, 0.3263, 0.9674], ["O", 0.1687, 0.1592, 0.8274], ["Si", 0.4055, 0.3985, 0.7673], ["O", 0.8411, 0.6431, 0.6237], ["O", 0.3391, 0.1578, 0.6206], ["Si", 0.689, 0.3174, 0.9285], ["O", 0.8558, 0.4338, 0.9195], ["O", 0.9837, 0.5006, 0.6232], ["O", 0.1907, 0.6011, 0.775], ["O", 0.5124, 0.522, 0.6224], ["O", 0.7777, 0.2044, 0.8769], ["O", 0.1437, 0.8724, 0.8139], ["Ti", 0.7168, 0.6495, 0.7458], ["Si", 0.1591, 0.1159, 0.7399], ["N", 0.582, 0.3713, 0.9121], ["O", 0.5769, 0.6778, 0.6684], ["O", 0.8676, 0.1651, 0.6246], ["O", 0.8107, 0.6729, 0.9649], ["O", 0.0293, 0.1591, 0.6715], ["O", 0.3, 0.2744, 0.9286], ["O", 0.4362, 0.7725, 0.7375], ["O", 0.0896, 0.7606, 0.7612], ["O", 0.4036, 0.1196, 0.8207], ["O", 0.6195, 0.8909, 0.7872], ["Si", 0.2843, 0.6283, 0.9315], ["O", 0.4456, 0.1789, 0.7202], ["Si", 0.8893, 0.0772, 0.9426], ["Si", 0.5962, 0.2098, 0.7357], ["Si", 0.6719, 0.8052, 0.691], ["O", 0.9437, 0.2069, 0.8398], ["O", 0.021, 0.1868, 0.9218], ["O", 0.6454, 0.727, 0.722], ["O", 0.3796, 0.6704, 0.625], ["Si", 0.3237, 0.0465, 0.7001], ["O", 0.1811, 0.0317, 0.7673], ["Si", 0.0037, 0.0433, 0.6968], ["N", 0.5204, 0.517, 0.96], ["O", 0.3104, 0.6487, 0.9656], ["O", 0.9324, 0.7918, 0.8509], ["O", 0.3668, 0.6734, 0.8158]]}, "definitions": "The barrier for holes is the channel's valence edge less the insulator's, and that for electrons is the insulator's conduction edge less the channel's. By our own rule, the glass's valence edge passes over one filled level for every 20 anions, which in oxides usually puts it 0.2 to 0.7 eV under the highest, and with nitrogen can put it further. Its conduction edge passes over up to as many empty levels that are spread over fewer than ten atoms.", "notes_on_the_results": {"known_limit": "Against 12 measured cases on GaN and SiC, ten of this method's conduction edges were within about 0.8 eV, as often high as low. MgO's was about 3 eV too low, and that of an oxide of Al and Ti 1.5 eV too high. So a change in the barrier for electrons between insulators was no better than predicting none. "}, "run_times": ["r²SCAN and HSE06 on the channel's crystal (8 atoms): 8 s on 16 vCPUs (Intel Xeon).", "melt, quench and vibrations of the glass with PET-MAD, 6 runs (116 atoms): 2,760 to 3,113 s each on 4 vCPUs (AMD EPYC).", "r²SCAN relaxation of the glass in the DFT code, 6 runs (116 atoms): 142 to 260 s each on 16 vCPUs (AMD EPYC).", "levels of the glass in the DFT code, once with HSE06 and twice with dielectric-dependent PBE0, 6 runs (116 atoms): 180 to 379 s each on 16 vCPUs (AMD EPYC, Intel Xeon).", "melt and quench of the insulator on the channel with PET-MAD, 10 runs (290 atoms): 681 to 2,404 s each on 16 vCPUs (AMD EPYC, Intel Xeon).", "r²SCAN relaxation of the stack in the DFT code, 10 runs (386 atoms): 150 to 489 s each on 16 vCPUs (AMD EPYC, Intel Xeon)."]}